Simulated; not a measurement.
{"formula": "K3CaV2O8", "space_group": "C2/m", "property": "relaxed structure and formation energy", "method": {"name": "r²SCAN", "program": "dft", "known_error": "On oxides and halides in our tests, it missed measured formation enthalpies by 0.07 eV per atom and volumes by 1% on average. Its competing phases and elements may have used any of our builds. Put on one zero, their energies agreed within 0.13 meV per atom in nine of ten, but about one magnetic run in fifty ended in another state."}, "notes": ["A learned potential took the relaxation's first steps, and DFT finished it. No distortion of lower symmetry was looked for, except any that an order of spins or orbitals brings, so the crystal may be unstable against one.", "The hull is built from a list of measured and predicted phases of these elements, in the same method. Most of those were relaxed by a learned potential and then loosely by DFT, which in a few left the potential's cell as it was.", "In our tests the cohesive energies of 22 transition metals missed by 0.4 eV per atom on average, and a compound carries its elements' errors in proportion.", "A label such as K1 counts that element's sites, in the structure's order.", "The formation energy is relative to bcc K, fcc Ca, bcc V and O₂ molecules.", "Our list of phases has no other structure of this formula, so none was compared.", "Its gap is called direct or indirect in the zone of the magnetic cell, which is twice as large as the crystal's primitive cell and folds its bands.", "Where the moments lie on non-metals, the gap in r²SCAN can be far narrower than a hybrid functional's.", "r²SCAN can choose the wrong magnetic order, or give one to a crystal that really has none."], "caution": "Some of these results are doubtful; see the notes after them.", "structure": {"cell": {"a": 10.201, "b": 5.901, "c": 7.507, "beta": 96.76}, "sites": [["K", "2a", 0, 0, 0], ["K", "4i", 0.3298, 0, 0.3258], ["Ca", "2c", 0, 0, 0.5], ["V", "4i", 0.3466, 0, 0.7687], ["O", "4i", 0.1796, 0, 0.7277], ["O", "4i", 0.3901, 0, 0.0008], ["O", "8j", 0.0951, 0.2653, 0.3283]], "relaxed_in": "r²SCAN", "before_relaxation": {"source": "a calculated one from the Alexandria database", "space_group": "P-3m1", "cell": {"a": 6.05, "c": 7.716}, "sites": [["K", "1a", 0, 0, 0], ["K", "2d", "1/3", "2/3", 0.3227], ["Ca", "1b", 0, 0, 0.5], ["V", "2d", "1/3", "2/3", 0.7643], ["O", "2d", "1/3", "2/3", 0.9867], ["O", "6i", 0.177, 0.823, 0.6846]]}}, "values": {"formation_energy_eV_per_atom": -2.521, "energy_above_hull_meV_per_atom": 50, "cohesive_energy_eV_per_atom": 5.14, "band_gap_eV": 1.45, "gap_is_direct": false, "least_direct_gap_eV": 1.48, "density_g_per_cm3": 2.87, "volume_Å3_per_atom": 16.03, "magnetic_order": "antiferromagnetic", "kind_of_order_is_decided_in_this_method": false, "net_moment_μB_per_formula_unit": 0.0, "dimensions_of_bonding": 3, "is_polar": false, "nearest_neighbours_Å": {"V–O": 1.69, "Ca–O": 2.31, "K–O": 2.59}, "neighbours": {"K1": "10 O (2 at 2.90, 4 at 2.98 and 4 at 3.16 Å)", "K2": "9 O at 2.59 to 3.04 Å [1 more O at 3.54 Å]", "Ca": "6 O (4 at 2.31 and 2 at 2.35 Å) [CaO₆ octahedron, angles 85 to 95°]", "V": "4 O (1 at 1.69, 2 at 1.70 and 1 at 1.75 Å) [VO₄ tetrahedron]", "O1": "1 V at 1.69 Å, 1 Ca at 2.35 Å and 3 K (1 at 2.90 and 2 at 2.98 Å)", "O2": "1 V at 1.75 Å and 3 K (1 at 2.59 and 2 at 3.16 Å)", "O3": "1 V at 1.70 Å, 1 Ca at 2.31 Å and 4 K at 2.86 to 3.04 Å"}, "shortest_distances_of_other_pairs_Å": {"K–V": 3.31, "K–Ca": 3.59, "Ca–V": 3.86, "K–K": 3.92}, "lowest_mixture_of_other_formulas": [{"formula": "KCaVO4", "space_group": "Cmcm", "share_of_atoms": 0.5, "formation_energy_eV_per_atom": -2.846, "structure_is_from": "OQMD"}, {"formula": "K4V2O7", "space_group": "C2/m", "share_of_atoms": 0.464, "formation_energy_eV_per_atom": -2.468, "structure_is_from": "the Materials Project"}, {"formula": "O2", "space_group": "C2/m", "share_of_atoms": 0.036, "formation_energy_eV_per_atom": -0.028, "structure_is_from": "the Materials Project"}], "energy_above_that_mixture_meV_per_atom": 50}, "notes_on_the_results": {"notes": ["The crystal's relaxation began in space group P-3m1 with 14 atoms in the primitive cell, and didn't keep that symmetry.", "Through its 6 O, Ca shares corners with 6 V. Through its 4 O, V shares corners with 3 Ca. That count leaves out K.", "The magnetic order is undecided, since the lowest states are too close to rank with confidence.", "The gap depends on the order: in r²SCAN and on the same k-points, another state, with a net moment of 1.0 μB per formula unit, has a gap that is 0.18 eV narrower.", "Against the structure on which the magnetic orders were first compared, the lowest one's relaxation strains the crystal by up to 7.1% and shifts atoms by up to 0.59 Å."]}, "run_times": {"relaxation_and_ground_state": ["The learned potential PET-OMat, first guess at the structure, which DFT may not use (14 atoms): 11 s on 4 vCPUs (AMD EPYC).", "r²SCAN single point, 6 runs (14 atoms): from 11 s (100 k-points, light settings) to 38 s (192 k-points, spin-polarised, light settings) on 4 vCPUs (Intel Xeon), summing to 2.2 min.", "r²SCAN single point, 13 runs (spin-polarised): from 5 s (28 atoms, 50 k-points, light settings) to 2.0 min (56 atoms, 48 k-points, light settings) on 16 vCPUs, summing to 6.8 min.", "r²SCAN relaxation, 7 runs (spin-polarised): from 7 s (14 atoms, 240 k-points, 7 steps) to 3.1 min (56 atoms, 48 k-points, 14 steps) on 16 vCPUs, summing to 8.8 min.", "r²SCAN single point, 2 runs (28 atoms, 72 k-points, spin-polarised, light settings): 98 s to 3.4 min each on 16 vCPUs.", "r²SCAN single point with band energies, 3 runs (28 atoms, 144 k-points, spin-polarised): from 28 s (bands at 51 k-points) to 93 s (bands at 75 k-points) on 16 vCPUs, summing to 2.7 min.", "Together these used 6.4 vCPU-hours."]}}